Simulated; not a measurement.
{"formula": "C8H24MnN2Se10Sn4", "space_group": "I-4", "property": "surface energy and band edges", "of": {"face": "(1 1 2)", "terminations": ["Se (out of SnSe), with H2Se2 at 0.71 Å, 2 H at 1.14 Å, SnC2H2 at 1.30 Å, Se at 1.70 Å, 2 Se at 1.86 Å, 2 H at 2.18 Å, Sn2H2 (out of Sn2H2Se) at 2.37 Å and MnC4N2H4 at 2.87 Å beneath it as cut", "Se (out of Sn2H2Se), with Sn (out of SnSe) at 2.39 Å and HSe2 at 2.75 Å beneath it as cut"]}, "method": {"name": "r²SCAN+rVV10 on a slab", "program": "dft"}, "notes": ["The cut isn't flat, but goes round some atoms.", "The cut breaks 1.4 Mn–Se (2.53 Å) bonds per nm², for the two new faces together.", "The slab's two sides differ, so its energy and stress are their means, and any pair of numbers is in the order of the terminations.", "The slab is bare and stoichiometric. A learned potential (PET-OMat) chose its cut and starting positions, from which r²SCAN+rVV10 relaxed it, with its middle held.", "The values leave out spin–orbit coupling.", "The remaining notes are on the crystal's structure and ground state.", "Without a U, the gap in r²SCAN+rVV10 of a compound with moments on an open d shell can be several times too narrow.", "r²SCAN+rVV10 can choose the wrong magnetic order, or give one to a crystal that really has none."], "caution": "Some of these results are doubtful; see the notes after them.", "structure": {"cell": {"a": 9.835, "c": 15.335}, "sites": [["N", "2a", 0, 0, 0], ["N", "2c", 0, 0.5, 0.25], ["H", "8g", 0.0284, 0.149, 0.0961], ["H", "8g", 0.0512, 0.3611, 0.1517], ["H", "8g", 0.0585, 0.7046, 0.2355], ["H", "8g", 0.0699, 0.1353, 0.9028], ["H", "8g", 0.0908, 0.3752, 0.3453], ["H", "8g", 0.095, 0.8087, 0.0143], ["Mn", "2b", 0, 0, 0.5], ["Sn", "8g", 0.0829, 0.3117, 0.6567], ["C", "8g", 0.0361, 0.6182, 0.1934], ["C", "8g", 0.0549, 0.8887, 0.0562], ["Se", "4f", 0, 0.5, 0.5547], ["Se", "8g", 0.1101, 0.7832, 0.7485], ["Se", "8g", 0.1293, 0.8069, 0.4292]], "relaxed_in": "r²SCAN+rVV10", "starting_structure": "a measured one from the Crystallography Open Database", "slab": {"atoms": 196, "thickness_A": 20.6, "surface_cell": {"a": 10.35, "b": 13.91, "gamma": 90.0}}}, "values": {"mean_surface_energy_J_per_m2": null, "ionisation_energy_eV": null, "electron_affinity_eV": null}, "ground_state": {"method": "r²SCAN+rVV10", "program": "dft", "energy_above_hull_meV_per_atom": 66, "magnetic_order": "antiferromagnetic"}, "notes_on_the_results": {"notes": ["More than 3.5 Å below the face, neighbouring atoms move 0.5 Å against each other as the slab relaxes, so it may no longer be a piece of this crystal. So its figures are unreliable, and none is given as a value.", "The remaining notes are on the crystal's structure and ground state.", "The spins lie 9.8 Å or more apart and hardly couple, so they would be paramagnetic at all but the lowest temperatures."], "on_the_method": {"known_error": "None applies, since it gives no value."}}, "run_times": {"this_property": ["The learned potential PET-OMat, first guess at the structure, which DFT may not use (98 atoms): 27 s on 4 vCPUs (Intel Xeon).", "The learned potential PET-OMat, screening and relaxations of candidate slabs, 7 runs: from 9 s (at most 96 atoms) to 20 min (at most 200 atoms, 1 face) on 16 vCPUs, summing to 66 min.", "r²SCAN+rVV10 single point, 18 runs (spin-polarised): from 23 s (98 atoms, 2×2×2 k-mesh) to 8.9 min (98 atoms, 168 k-points) on 16 vCPUs, summing to 77 min.", "r²SCAN+rVV10 single point, 5 runs (spin-polarised, cell with vacuum): from 8.5 min to 26 min (both of those: 294 atoms, 16 k-points) on 32 vCPUs, summing to 77 min.", "r²SCAN+rVV10 relaxation in a fixed cell, 4 runs (spin-polarised, cell with vacuum): from 2.5 min (98 atoms, 4 k-points, 6 steps) to 10 min (196 atoms, 4 k-points, 13 steps) on 16 vCPUs (AMD EPYC), summing to 29 min.", "r²SCAN+rVV10 relaxation in a fixed cell (294 atoms, 9 k-points, spin-polarised, cell with vacuum, 17 steps): 22 min on 32 vCPUs (AMD EPYC).", "r²SCAN+rVV10 single point with band energies, 2 runs (spin-polarised): 29 s (98 atoms, 8 k-points, bands at 1 k-point) and 16 min (196 atoms, 9 k-points, bands at 14 k-points, cell with vacuum) on 16 vCPUs.", "r²SCAN+rVV10 single point with band energies (294 atoms, 16 k-points, bands at 14 k-points, spin-polarised, cell with vacuum): 23 min on 32 vCPUs (Intel Xeon).", "HSE06 single point (98 atoms, 4 k-points, spin-polarised): 56 s on 32 vCPUs (AMD EPYC).", "HSE06 single point, out of memory (196 atoms, 4 k-points, spin-polarised, cell with vacuum): 30 s on 16 vCPUs (AMD EPYC).", "Together these used 116 vCPU-hours.", "These runs were for 6 cuts of its faces together."]}}